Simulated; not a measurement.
{"formula": "LaMoN3", "space_group": "C2/c", "property": "spin–orbit splittings at the band edges", "method": {"name": "r²SCAN with spin–orbit coupling", "program": "dft", "known_error": "In our tests on 11 semiconductors with no atom heavier than tellurium, r²SCAN's split-off energies were typically 5% under the measured ones (in Carrier and Wei, arXiv:cond-mat/0403409), while its gaps are usually too narrow, and its spin splittings have had only one test against measurement (Sakano et al., arXiv:1205.3005)."}, "notes": ["The bands, and so the gap, were made self-consistent with spin–orbit coupling, with no atom moved.", "The crystal has an inversion, which with time reversal keeps every level twofold, so no band's spins are split.", "Coordinates of k are in the reciprocal axes of the conventional cell.", "The remaining notes are on the crystal's structure and ground state.", "The gap in r²SCAN is typically 20 to 30% too narrow, by our tests."], "structure": {"cell": {"a": 10.797, "b": 10.099, "c": 6.294, "beta": 107.72}, "sites": [["La", "4e", 0, 0.0927, 0.25], ["La", "4e", 0, 0.6833, 0.25], ["Mo", "8f", 0.2093, 0.4102, 0.2539], ["N", "8f", 0.1149, 0.112, 0.6545], ["N", "8f", 0.1333, 0.2594, 0.1453], ["N", "8f", 0.1506, 0.4778, 0.4986]], "relaxed_in": "r²SCAN", "starting_structure": "a calculated one from the Materials Project"}, "values": {"r²SCAN_gap_without_the_coupling_eV": 2.41, "r²SCAN_gap_with_the_coupling_eV": 2.41, "valence_top_at": "near k = (0.44, 0.35, 0.1)", "conduction_bottom_at": "near k = (0.89, 0.01, −0.15)", "valence_spin_splitting_meV": 0, "valence_spin_splitting_coefficient_α_eV_Å": 0, "conduction_spin_splitting_meV": 0, "conduction_spin_splitting_coefficient_α_eV_Å": 0}, "ground_state": {"method": "r²SCAN", "program": "dft", "energy_above_hull_meV_per_atom": 0, "magnetic_order": "none"}, "notes_on_the_results": {"notes": ["Without the coupling, neither edge is a threefold level that lies clear of the other bands, so no split-off energy is given."]}, "run_times": {"this_property": ["r²SCAN+SOC single point with band energies (20 atoms, 36 k-points, with a search for the band edges over many further k-points): 21 s on 16 vCPUs (AMD EPYC)."]}}